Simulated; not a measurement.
{"formula": "SrCaVF6", "space_group": "P-31c", "property": "magnetic ordering temperature, exchange couplings and magnons", "method": {"name": "r²SCAN+U (U = 1 eV on V) fit to collinear orders' energies, with a classical Monte Carlo", "program": "The DFT code and UppASD 6.0.2", "known_error": "On oxides and fluorides with a U it was mostly too low, and came within a quarter of the measured ordering temperature for 7 of 9 in our first test but only 1 of 11 in a second, where it gave 0.1 to 2 times the measured one, and it was far too high for a ferromagnetic iodide."}, "notes": ["These values belong to the calculated collinear order, which may well not be the real one, and another order would have others.", "The couplings are from the energies of collinear orders, with the relaxed crystal held. 10 runs were made, in cells of up to 36 atoms. The k-meshes have 16 to 48 points.", "The remaining notes are on the crystal's structure and ground state.", "In our tests on five chlorides and bromides, the gap in r²SCAN with a U was up to 1.5 eV too narrow. We have tested no fluoride, whose gap may be several eV too narrow.", "r²SCAN+U can choose the wrong magnetic order, or give one to a crystal that really has none."], "caution": "The crystal's structure or ground state is in some doubt; see the notes after the results.", "values": {"curie_temperature_K": null}, "structure": {"cell": {"a": 5.668, "c": 10.229}, "sites": [["Sr", "2b", 0, 0, 0], ["Ca", "2c", "1/3", "2/3", 0.25], ["V", "2d", "2/3", "1/3", 0.25], ["F", "12i", 0.0212, 0.3603, 0.6385]], "relaxed_in": "r²SCAN+U (U = 1 eV on V)", "starting_structure": "a calculated one from the Alexandria database"}, "ground_state": {"method": "r²SCAN+U", "program": "dft", "energy_above_hull_meV_per_atom": 74, "magnetic_order": "ferromagnetic", "kind_of_order_is_decided_in_this_method": false}, "notes_on_the_results": {"notes": ["They are fitted to E = −Σ J e·e over pairs of unit vectors, so a positive J favours parallel spins. There are 3 couplings, out to 8.3 Å, which take in those of longer bonds. The fit misses the energies by 0.00 meV per spin, where those energies span 0.04 meV per spin. The spins are V 3.0 μB, by the orders' net moments.", "No coupling reaches 0.01 meV, so its spins are as good as free, and there are no values.", "The remaining notes are on the crystal's structure and ground state.", "The magnetic order is undecided, since the lowest states are too close to rank with confidence.", "The gap depends on the order: in r²SCAN+U and on the same k-points, another state, with opposed spins and no net moment, has a gap that is 0.11 eV wider."]}, "run_times": {"this_property": ["r²SCAN+U single point, 2 runs (18 atoms, 48 k-points, spin-polarised): 15 to 21 s each on 4 vCPUs (AMD EPYC).", "r²SCAN+U single point, 8 runs (36 atoms, spin-polarised): from 12 s to 25 s (both of those: 16 k-points) on 16 vCPUs (AMD EPYC), summing to 2.1 min.", "Together these used 35 vCPU-minutes."]}}